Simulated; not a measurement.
{"formula": "TiBr2", "space_group": "P-3m1", "property": "relaxed structure and ground state", "method": {"name": "r²SCAN+U+rVV10 (U = 1.4 eV on Ti)", "program": "dft", "in_general": "The crystal is relaxed with density functional theory in a plane-wave PAW code, using r²SCAN+U+rVV10, with spin. That is r²SCAN, a meta-GGA functional, with the nonlocal rVV10 term for dispersion forces and Dudarev's U of 1.4 eV on Ti, 1 eV on V, 1 eV on Cr, 1.7 eV on Mn, 2.5 eV on Fe, 2.3 eV on Co, 2.4 eV on Ni, 2.7 eV on Mo and 3 eV on W. DFT starts from a learned potential's guess (PET-MAD or PET-OMat) where that lies near the starting structure, and from the starting structure too where the guess goes far. A few collinear magnetic orders are tried wherever a moment survives, and the relaxation keeps the starting symmetry unless such an order, or an order of the orbitals, lowers it. All this is at 0 K, for perfectly ordered crystals, without zero-point energy or spin–orbit coupling. Each U acts on the metal's d orbitals, made orthogonal to its neighbours' orbitals. Shinagawa et al. fitted the values to oxides' enthalpies and cathodes' voltages (2026, arXiv:2611.35542), and we refitted V's and Fe's to measured enthalpies, since theirs act on other orbitals and are too strong on these. With a U the d electrons can settle in several states, so the DFT code searches for the lowest within the cell. Where its orbitals have less symmetry than the crystal, the atoms are free to follow. Bonding puts some charge into orbitals that are formally empty, most often under 0.4 of an electron for each orbital and spin, but up to about 0.75 in those that point at the anions around trivalent or tetravalent Mn or Ni. So a d shell's printed occupations add up to more than its ion's count, by about 0.3 for a divalent ion in an oxide, 1 for a trivalent one, 2 for a tetravalent one, and 2 to 4.5 where it is formally empty.", "caveats": ["The reference energies of O₂, F₂, Cl₂ and each metal with a U, and most values of U, were fitted to measured formation enthalpies, which may have included this crystal's."]}, "caution": "Some of these results are doubtful; see the notes after them.", "structure": {"cell": {"a": 3.894, "c": 6.214}, "sites": [["Ti", "1a", 0, 0, 0], ["Br", "2d", "1/3", "2/3", 0.2443]], "relaxed_in": "r²SCAN+U+rVV10 (U = 1.4 eV on Ti)", "starting_structure": "a calculated one from the Materials Project", "before_relaxation": {"space_group": "P-3m1", "cell": {"a": 3.881, "c": 6.424}, "sites": [["Ti", "1a", 0, 0, 0], ["Br", "2d", "1/3", "2/3", 0.2349]]}}, "values": {"volume_Å3_per_atom": 27.2, "density_g_per_cm3": 4.23, "formation_energy_eV_per_atom": -1.466, "band_gap_eV": 2.11, "least_direct_gap_eV": 2.27, "magnetic_order": "antiferromagnetic", "net_spin_moment_μB_per_formula_unit": 0.0, "largest_atomic_spin_moment_μB": 1.61}, "measured": ["Measured at an unlisted temperature: a = 3.629 Å and c = 6.492 Å (Ehrlich et al., Zeitschrift für anorganische und allgemeine Chemie 312, 80, 1961; COD 1535971). The relaxed volume is 10.2% larger. Only the cell is compared, since that entry's coordinates are uncertain."], "notes_on_the_results": {"notes": ["Relaxed TiBr₂: space group P-3m1, 3 atoms in the primitive cell, 27.20 Å³ per atom, 4.23 g/cm³", "Neighbours: Ti has 6 Br at 2.71 Å [TiBr₆ octahedron]. Br has 3 Ti at 2.71 Å. The shortest Ti–Ti distance is 3.89 Å.", "The strongest bonds, judged by their lengths, form layers, and the shortest contact between those is Br–Br at 3.89 Å.", "DFT ends in this structure both from the starting structure and from a learned potential's guess.", "Formation energy: −1.466 eV per atom, from Ti's fitted energy and solid Br₂ (space group Cmce).", "Magnetism: antiferromagnetic, with no net moment. Spins are opposed in 2/3 of the Ti–Ti pairs at 3.89 Å. The spins form alternating (011) layers, 3.0 Å apart. The moments within atomic spheres, whose radii are about 0.4 of each atom's shortest bond and so grow with it, are Ti ±1.61 μB.", "This is the lowest state found from seven collinear starts. On the structure relaxed from parallel spins, rougher runs with fewer k-points give the states these energies in meV per Ti, by the share of Ti–Ti pairs that are opposed: 2/3 at 3.92 Å, none at 6.17 Å and 2/3 at 6.79 Å, −17.1; this order (2/3 at 3.92 Å, all at 6.17 Å and 2/3 at 6.79 Å), −17.1; 2/3 at 3.92 Å, all at 6.17 Å and 1/3 at 6.79 Å, −15.7; 2/3 at 3.92 Å, none at 6.17 Å and 1/3 at 6.79 Å, −15.6; parallel, 0. With each relaxed and with the full k-points, this state lies 18.9 meV per Ti below parallel spins. The list leaves out further states, from +0.1 up.", "This order strains the crystal by up to 0.4%, which is averaged out in the structure above.", "Occupations of the d shells' natural orbitals, out of 1 for each spin, with U = 1.4 eV on Ti: Ti, majority 0.98 × 2, 0.15, 0.14, 0.05 and minority 0.13 × 2, 0.04 × 2, 0.03.", "These electrons may settle in several states, and this is the lowest that a search found in this cell.", "Band gap (r²SCAN+U+rVV10): 2.11 eV, indirect. The least direct gap is 2.27 eV. That is in the zone of the magnetic cell, which is twice as large as the crystal's primitive cell and folds its bands."]}, "run_times": {"this_calculation": ["r²SCAN+U+rVV10 single point, 12 runs (spin-polarised): from 3 s (6 atoms, 50 k-points, light settings) to 5 s (6 atoms, 72 k-points, light settings) on 4 vCPUs, summing to 47 s.", "r²SCAN+U+rVV10 single point, 2 runs (12 atoms, 48 k-points, spin-polarised, light settings): 6 to 14 s each on 16 vCPUs.", "r²SCAN+U+rVV10 search for the lowest filling of the orbitals, 3 runs (spin-polarised, light settings): from 6 s (3 atoms, 36 k-points) to 11 s (3 atoms, 48 k-points) on 4 vCPUs (AMD EPYC), summing to 24 s.", "r²SCAN+U+rVV10 relaxation, 4 runs (3 atoms, spin-polarised): from 5 s (75 k-points, 5 steps) to 9 s (320 k-points, 8 steps) on 4 vCPUs, summing to 28 s.", "r²SCAN+U+rVV10 relaxation, 3 runs (spin-polarised): from 6 s (6 atoms, 60 k-points, 6 steps) to 6 s (3 atoms, 576 k-points, 2 steps) on 16 vCPUs, summing to 18 s.", "r²SCAN+U+rVV10 single point (3 atoms, 100 k-points, light settings): 3 s on 4 vCPUs (AMD EPYC).", "r²SCAN+U+rVV10 single point with band energies, 2 runs (6 atoms, 288 k-points, spin-polarised): 6 s (bands at 126 k-points) and 9 s (bands at 47 k-points) on 16 vCPUs.", "Together these used 21 vCPU-minutes."]}}